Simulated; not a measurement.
{"formula": "K2Pb2Ti2O7", "space_group": "P-3", "property": "refractive index and optical absorption", "method": {"name": "r²SCAN with spin–orbit coupling, by independent particles, with the shift that would give HSE06's gap without the coupling, and without excitons, local fields or phonons", "program": "dft", "known_error": "In our tests it missed 15 measured gaps of compounds of Tl, Pb or Bi by 0.4 eV on average, mostly too low, and eight refractive indices were 4% too high."}, "notes": ["Each transition is smeared by 0.1 eV, which limits how well an onset is placed.", "The onsets share the error of HSE06's gap. In our tests on 35 oxides of early transition metals to which it gave over 4 eV, HSE06's gap was always wider than the measured one, mostly an edge of absorption, by 1.0 eV on average.", "The remaining notes are on the crystal's structure and ground state.", "In a wide-gap oxide of Ti, V, Nb, Ta, Mo or W, the gap in r²SCAN is typically 0 to 15% below the measured edge of absorption, by our tests.", "With spin–orbit coupling a gap in r²SCAN is usually too narrow, so it needn't be nearer the real one than the gap without."], "caution": "Some of these results are doubtful; see the notes after them.", "structure": {"cell": {"a": 5.921, "c": 8.058}, "sites": [["K", "2d", "1/3", "2/3", 0.4255], ["Pb", "2d", "1/3", "2/3", 0.8675], ["Ti", "2c", 0, 0, 0.2293], ["O", "1a", 0, 0, 0], ["O", "6g", 0.1094, 0.33, 0.7029]], "relaxed_in": "r²SCAN", "starting_structure": "a calculated one, made by putting other elements into a structure from the Materials Project or the Crystallography Open Database and relaxing it with the learned potential PET-OMat"}, "values": {"refractive_index_at_long_wavelengths": 1.94, "electronic_permittivity": 3.76, "refractive_index_at_589_nm": 2.0, "refractive_index_at_589_nm_by_polarisation": {"across c": 2.04, "along c": 1.92}, "birefringence_at_long_wavelengths": 0.099, "birefringence_at_589_nm": 0.119, "abbe_number": 21, "onset_of_direct_absorption_at_1_per_μm_eV": 4.15, "onset_above_band_gap_eV": 0.17, "onset_of_direct_absorption_at_10_per_μm_eV": 4.52, "direct_absorption_at_589_nm_per_μm": 0, "efficiency_of_an_ideal_solar_cell_0.5_μm_thick_by_direct_absorption_percent": 0.0}, "ground_state": {"method": "r²SCAN", "program": "dft", "energy_above_hull_meV_per_atom": 0, "magnetic_order": "none"}, "notes_on_the_results": {"notes": ["Those differ slightly, which adds to the error of any difference between the runs, and can by itself fail a check.", "Every transition is moved up by 0.68 eV, which without the coupling would make the least direct gap 4.46 eV, as in HSE06. The coupling narrows r²SCAN's least direct gap by 0.31 eV, to 3.46 eV, which the shift makes 4.15 eV. It narrows r²SCAN's band gap by 0.11 eV, and the same change turns the 4.09 eV in HSE06 into 3.98 eV.", "Some polarisation reaches 1 per μm at 4.15 eV, and at 4.61 eV all of them do, a spread of 0.46 eV. By axis, it is first reached at 4.15 eV across c and 4.61 eV along c.", "Up to 11 eV, the mean ε₂, smoothed by 0.1 eV, has peaks of 3.4 at 4.9 eV and 5.6 at 7.4 eV.", "Without the coupling, by the same functional and shift, absorption would reach 1 per μm at 4.46 eV, which is 0.37 eV above its band gap of 4.09 eV; the spread between polarisations would be 0.37 eV; the index at 589 nm would be 1.99; the Abbe number would be 21.8; a film's efficiency would be 0.0%."]}, "run_times": {"this_property": ["r²SCAN single point (13 atoms, 36 k-points): 9 s on 4 vCPUs (Intel Xeon).", "HSE06 single point with band energies (13 atoms, 24 k-points, bands at 2 k-points): 15 s on 16 vCPUs (Intel Xeon).", "r²SCAN+SOC single point with band energies (13 atoms, 36 k-points, with a search for the band edges over many further k-points): 10 s on 16 vCPUs (AMD EPYC).", "r²SCAN+SOC single point with independent-particle optics (13 atoms, 81 k-points, 2,187-point k-mesh for the optics, 230 bands): 6.0 min on 16 vCPUs (AMD EPYC).", "r²SCAN single point with independent-particle optics (13 atoms, 81 k-points, 2,187-point k-mesh for the optics, 115 bands): 48 s on 16 vCPUs (Intel Xeon).", "r²SCAN single point with independent-particle optics (13 atoms, 81 k-points, 59 empty bands, k·p interpolation between the k-points): 7.9 min on 4 vCPUs (Intel Xeon).", "Together these used 2.5 vCPU-hours."]}}